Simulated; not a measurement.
{"material": "CoSn with Pt on 2 of 12 Co sites and Bi on 5 of 12 Sn sites", "family": "alloyed compounds of solder joints and wire bonds", "design": {"compound": "CoSn", "pad_additive": "Pt", "pad_percent": 20, "solder_additive": "Bi", "solder_percent": 40}, "method": "r²SCAN with PAW at 550 eV and 0.25 eV of Methfessel–Paxton smearing, on a k-mesh that stands for a block about 54 Å wide (80 Å for cells of up to eight atoms). The cell and atoms are relaxed within their starting symmetry, from a measured structure or a listed one that a learned potential may have relaxed. Additives sit where the learned potential PET-MAD, by relaxing candidates, finds them lowest. The elements and rivals were relaxed beforehand in the same way. Where a crystal has no moments and its bands overlap by under 0.4 eV, its gap is given too, in r²SCAN and HSE06, without spin–orbit coupling.", "check_against_measurements": {"summary": "For plain compounds the change of volume passed its check against diffraction, where differences between two missed by 1.6 percentage points (root mean square, 106 crystals), or 2.1 for those of Fe and Co (19). So did an additive's effect on it in alloys without Fe or Co, missing by 0.8 in 10 series. The heat was compared with calorimetry on 52 crystals, and on 11 additions, whose effects it missed by 3.7 kJ for each mole of atoms, against a bar of 2.5, and the energy above rivals is unchecked.", "properties": {"change of volume": {"bar": "missed, with an error in an additive's effect of 1.01 percentage points in alloys with Fe or Co, the only ones that missed, against a bar of 1 and 1.7 for predicting no change", "least_change_taken_as_resolved": "2.2 percentage points"}, "heat of reaction": {"bar": "missed, with an error in a change of 11 kJ for each mole of atoms, against a bar of 8 and 27 for predicting no change", "least_change_taken_as_resolved": "11.1 kJ/mol of atoms"}}}, "no_result": "The electrons did not reach self-consistency.", "run_times": ["search of arrangements with the learned potential PET-MAD (24 atoms): 183 s on 16 vCPUs (AMD EPYC).", "a step, with no result: 3,421 s on 16 vCPUs (Intel Xeon)."]}